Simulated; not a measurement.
{"formula": "ZrC", "space_group": "Fm-3m", "property": "the elastic constants, and the bulk, shear and Young's moduli, in a hybrid", "method": {"name": "small strains in a hybrid, starting from the crystal as relaxed in r²SCANh", "program": "dft", "run_in": "r²SCANh", "as_run": ["The DFT code strained the relaxed crystal in r²SCANh. Its stresses are corrected for a coarse k-mesh by runs of r²SCAN. r²SCAN has next to no gap there, so that correction is rough. With unscreened exchange a metal's shear constants may be further off."], "in_general": "The crystal is strained slightly along each independent direction, in the hybrid that relaxed it and its own magnetic order. Each cell's atoms are relaxed on a coarse k-mesh, and r²SCAN's change of stress on a fine one corrects for that, except in a magnetic or correlated insulator, or where a strain nearly closes r²SCAN's gap. The moduli are Hill's means at 0 K. The DFT code relaxes the crystal and each strained cell's atoms, and gives the stresses. Our own scripts combine them and fit the constants."}, "caution": "Some of these results are doubtful; see the notes after them.", "structure": {"cell": {"a": 4.706}, "sites": [["Zr", "4a", 0, 0, 0], ["C", "4b", 0.5, 0.5, 0.5]], "relaxed_in": "r²SCANh", "starting_structure": "a measured one from the Crystallography Open Database"}, "values": {"bulk_modulus_in_GPa": 235, "shear_modulus_in_GPa": 179, "Young's_modulus_in_GPa": 427}, "notes_on_the_results": {"notes": ["The DFT code strained the relaxed crystal in r²SCANh. Its stresses are corrected for a coarse k-mesh by runs of r²SCAN. r²SCAN has next to no gap there, so that correction is rough. With unscreened exchange a metal's shear constants may be further off.", "Elastic constants in GPa (atoms relaxed under strains of about 2%): C₁₁ = 484, C₁₂ = 110, C₄₄ = 173.", "A polycrystal, by Hill's mean: bulk modulus 235 GPa, shear modulus 179 GPa, Young's modulus 427 GPa, Poisson's ratio 0.20.", "With 2,744 k-points on the coarse mesh in place of 1,728, the bulk and shear moduli are 235 and 178 GPa, and single strains' stiffnesses move by up to 1%.", "Held at the hybrid's lattice and not its own, and with its atoms relaxed, r²SCAN gives a bulk modulus of 234 GPa and a shear modulus of 173 GPa."], "on_the_method": {"caveats": ["With 2,744 k-points on the coarse mesh in place of 1,728, the bulk and shear moduli are 235 and 178 GPa, and single strains' stiffnesses move by up to 1%."]}}, "run_times": {"this_calculation": ["r²SCAN relaxation in a fixed cell for the elastic constants (2 atoms, 25×25×25 k-mesh, 1 step): 5 s on 4 vCPUs (Intel Xeon).", "r²SCAN relaxation in a fixed cell for the elastic constants, 2 runs (2 atoms, 25×25×25 k-mesh, 1 step): 5 to 7 s each on 16 vCPUs (AMD EPYC).", "r²SCANh relaxation in a fixed cell for the elastic constants, 2 runs (2 atoms, 12×12×12 k-mesh, 1 step): 98 s to 2.7 min each on 16 vCPUs.", "r²SCAN single point for the elastic constants, 6 runs (2 atoms): from 3 s (12×12×12 k-mesh) to 16 s (25×25×25 k-mesh) on 4 vCPUs, summing to 44 s.", "r²SCANh single point for the elastic constants, 2 runs (2 atoms, 14×14×14 k-mesh): 1.9 to 3.1 min each on 16 vCPUs (Intel Xeon).", "Together these used 2.6 vCPU-hours."]}}